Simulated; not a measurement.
{"formula": "ScZr2InC", "space_group": "P4/mmm", "property": "electric field gradients and quadrupole couplings", "method": {"name": "r²SCAN", "program": "dft", "known_error": "In our tests on 74 crystals, 83 quadrupole couplings of various elements lay typically 10% from the measured ones, and within 25% four times in five, though small ones can be far off."}, "notes": ["The gradients are for atoms at rest. Vzz is the tensor's principal value of largest size. A coupling is the size of eQVzz/h, for the isotope's tabulated quadrupole moment Q (Stone, IAEA, INDC(NDS)-0833, 2021).", "Spin–orbit coupling is left out, which can move the gradients at and beside In. In our tests it moved some heavy elements' by next to nothing, and Bi's in Bi₂Se₃ by over half."], "caution": "Some of these results are doubtful; see the notes after them.", "structure": {"cell": {"a": 4.57, "c": 4.524}, "sites": [["Sc", "1a", 0, 0, 0], ["Zr", "2e", 0, 0.5, 0.5], ["In", "1c", 0.5, 0.5, 0], ["C", "1b", 0, 0, 0.5]], "relaxed_in": "r²SCAN", "starting_structure": "a calculated one from the Alexandria database"}, "values": {"sites": {"Sc": {"Vzz_1e21_V_per_m2": -9.5, "asymmetry": 0.0, "isotope": "45Sc", "quadrupole_coupling_size_MHz": 50.5, "highest_NQR_line_MHz": 10.8}, "Zr": {"Vzz_1e21_V_per_m2": -24.4, "asymmetry": 0.2, "isotope": "91Zr", "quadrupole_coupling_size_MHz": 104, "highest_NQR_line_MHz": 30.9}, "In": {"Vzz_1e21_V_per_m2": -0.85, "asymmetry": 0.0, "Vzz_axis": "along c", "isotope": "115In", "quadrupole_coupling_size_MHz": 15.9, "highest_NQR_line_MHz": 2.65}, "C": {"Vzz_1e21_V_per_m2": 0.62, "asymmetry": 0.0}}}, "ground_state": {"method": "r²SCAN", "program": "dft", "energy_above_hull_meV_per_atom": 20, "magnetic_order": "none"}, "notes_on_the_results": {"notes": ["By Löwdin's projections, In's p orbital along the axis of Vzz holds 0.92 electrons, and the two across it 0.94 each on average. These counts move charge from anions to cations, so they compare only between sites with like neighbours, and to about 0.03 electron. In our tests an imbalance of under 0.2 electron followed the gradient poorly.", "At Sc, Zr and C, a coarser mesh of k-points may change the gradient by up to a quarter, or by 0.04 × 10²¹ V/m² where it is small."]}, "run_times": {"this_property": ["r²SCAN single point with electric field gradients, 2 runs (5 atoms): 11 s (2,016 k-points) and 23 s (4,056 k-points) on 4 vCPUs (AMD EPYC).", "r²SCAN single point (5 atoms, 896 k-points): 10 s on 4 vCPUs (AMD EPYC).", "Together these used 2.9 vCPU-minutes."]}}